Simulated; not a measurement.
{"formula": "C7H5N5", "space_group": "P2_1/m", "property": "electric field gradients and quadrupole couplings", "method": {"name": "r²SCAN+rVV10", "program": "dft", "known_error": "In our tests on 74 crystals, 83 quadrupole couplings of various elements lay typically 10% from the measured ones, and within 25% four times in five, though small ones can be far off."}, "notes": ["The gradients are for atoms at rest. Vzz is the tensor's principal value of largest size. A coupling is the size of eQVzz/h, for the isotope's tabulated quadrupole moment Q (Stone, IAEA, INDC(NDS)-0833, 2021). A site's number counts its element's sites in the structure's order.", "Our tests had no ²H, and no ¹⁴N in a molecule. Where water or a CH₃, NH₃ or NH₄ group turns, a measured coupling is an average, and can be far smaller.", "The remaining notes are on the crystal's structure and ground state.", "In a crystal of molecules, the gap in r²SCAN+rVV10 was typically 35 to 45% narrower than by G₀W₀ in our tests."], "caution": "Some of these results are doubtful; see the notes after them.", "structure": {"cell": {"a": 6.898, "b": 6.096, "c": 8.152, "beta": 95.74}, "sites": [["C", "2e", 0.0002, 0.25, 0.1324], ["C", "2e", 0.4415, 0.25, 0.5701], ["C", "2e", 0.4332, 0.25, 0.8668], ["C", "2e", 0.544, 0.25, 0.7293], ["C", "2e", 0.7032, 0.25, 0.0447], ["C", "2e", 0.7459, 0.25, 0.7523], ["C", "2e", 0.8825, 0.25, 0.6241], ["H", "2e", 0.1328, 0.25, 0.2157], ["H", "2e", 0.2754, 0.25, 0.8462], ["H", "2e", 0.8056, 0.25, 0.5008], ["H", "4f", 0.0225, 0.6061, 0.3606], ["N", "2e", 0.0087, 0.25, 0.9703], ["N", "2e", 0.3468, 0.25, 0.4447], ["N", "2e", 0.509, 0.25, 0.0213], ["N", "2e", 0.8183, 0.25, 0.9127], ["N", "2e", 0.8204, 0.25, 0.1845]], "relaxed_in": "r²SCAN+rVV10", "starting_structure": "a measured one from the Crystallography Open Database"}, "values": {"sites": {"C1": {"Vzz_1e21_V_per_m2": -2.77, "asymmetry": 0.88}, "C2": {"Vzz_1e21_V_per_m2": -3.48, "asymmetry": 0.02}, "C3": {"Vzz_1e21_V_per_m2": 3.66, "asymmetry": 0.67}, "C4": {"Vzz_1e21_V_per_m2": -1.32, "asymmetry": 0.56}, "C5": {"Vzz_1e21_V_per_m2": -2.27, "asymmetry": 0.22}, "C6": {"Vzz_1e21_V_per_m2": -3.34, "asymmetry": 0.75}, "C7": {"Vzz_1e21_V_per_m2": 1.49, "asymmetry": 0.56}, "H1": {"Vzz_1e21_V_per_m2": 2.64, "asymmetry": 0.05, "isotope": "2H", "quadrupole_coupling_size_MHz": 0.183, "highest_NQR_line_MHz": 0.14}, "H2": {"Vzz_1e21_V_per_m2": 2.62, "asymmetry": 0.07, "isotope": "2H", "quadrupole_coupling_size_MHz": 0.181, "highest_NQR_line_MHz": 0.139}, "H3": {"Vzz_1e21_V_per_m2": 2.68, "asymmetry": 0.05, "isotope": "2H", "quadrupole_coupling_size_MHz": 0.185, "highest_NQR_line_MHz": 0.141}, "H4": {"Vzz_1e21_V_per_m2": 2.73, "asymmetry": 0.04, "isotope": "2H", "quadrupole_coupling_size_MHz": 0.189, "highest_NQR_line_MHz": 0.143}, "N1": {"Vzz_1e21_V_per_m2": 8.91, "asymmetry": 0.86, "Vzz_axis": "at 58° to its shortest bond (to C)", "isotope": "14N", "quadrupole_coupling_size_MHz": 4.41, "highest_NQR_line_MHz": 4.25}, "N2": {"Vzz_1e21_V_per_m2": -7.97, "asymmetry": 0.23, "Vzz_axis": "towards a neighbouring C", "isotope": "14N", "quadrupole_coupling_size_MHz": 3.94, "highest_NQR_line_MHz": 3.17}, "N3": {"Vzz_1e21_V_per_m2": -8.79, "asymmetry": 0.07, "Vzz_axis": "at 55° to its shortest bond (to C)", "isotope": "14N", "quadrupole_coupling_size_MHz": 4.35, "highest_NQR_line_MHz": 3.34}, "N4": {"Vzz_1e21_V_per_m2": -4.26, "asymmetry": 0.8, "Vzz_axis": "along b", "isotope": "14N", "quadrupole_coupling_size_MHz": 2.11, "highest_NQR_line_MHz": 2.0}, "N5": {"Vzz_1e21_V_per_m2": -7.32, "asymmetry": 0.18, "Vzz_axis": "at 53° to its shortest bond (to C)", "isotope": "14N", "quadrupole_coupling_size_MHz": 3.62, "highest_NQR_line_MHz": 2.88}}}, "ground_state": {"method": "r²SCAN+rVV10", "program": "dft", "energy_above_hull_meV_per_atom": 272, "magnetic_order": "none"}, "notes_on_the_results": {"notes": ["By Löwdin's projections, N1's p orbital along the axis of Vzz holds 0.97 electrons, and the two across it 1.41 each on average; N2's p orbital along the axis of Vzz holds 1.49 electrons, and the two across it 1.11 each on average; N3's p orbital along the axis of Vzz holds 1.60 electrons, and the two across it 1.15 each on average. These counts move charge from anions to cations, so they compare only between sites with like neighbours, and to about 0.03 electron. In our tests such counts followed large changes of a gradient, but not always those of about 10%.", "Where the asymmetry is near 1, Vzz's sign and axis say little.", "The remaining notes are on the crystal's structure and ground state.", "Its volume ends 8% smaller than in the measured structure from which it began. The calculation leaves out thermal and zero-point expansion."]}, "run_times": {"this_property": ["r²SCAN+rVV10 single point with electric field gradients (34 atoms, 120 k-points): 10 s on 16 vCPUs (AMD EPYC).", "r²SCAN+rVV10 single point (34 atoms, 120 k-points): 14 s on 16 vCPUs (AMD EPYC).", "Together these used 6.4 vCPU-minutes."]}}